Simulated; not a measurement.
{"formula": "PdSe2S2", "space_group": "P-1", "property": "electric field gradients and quadrupole couplings", "method": {"name": "r²SCAN", "program": "dft", "known_error": "In our tests on 74 crystals, 83 quadrupole couplings of various elements lay typically 10% from the measured ones, and within 25% four times in five, though small ones can be far off."}, "notes": ["The gradients are for atoms at rest. Vzz is the tensor's principal value of largest size. A coupling is the size of eQVzz/h, for the isotope's tabulated quadrupole moment Q (Stone, IAEA, INDC(NDS)-0833, 2021)."], "caution": "Some of these results are doubtful; see the notes after them.", "structure": {"cell": {"a": 3.921, "b": 4.903, "c": 5.734, "alpha": 102, "beta": 100.29, "gamma": 92.47}, "sites": [["Pd", "1a", 0, 0, 0], ["Se", "2i", 0.4523, 0.6455, 0.8628], ["S", "2i", 0.1211, 0.8765, 0.3866]], "relaxed_in": "r²SCAN", "starting_structure": "a calculated one from the Alexandria database"}, "values": {"sites": {"Pd": {"Vzz_1e21_V_per_m2": null}, "Se": {"Vzz_1e21_V_per_m2": 32.4, "asymmetry": 0.32}, "S": {"Vzz_1e21_V_per_m2": 14.4, "asymmetry": 0.43, "Vzz_axis": "towards a neighbouring S", "isotope": "33S", "quadrupole_coupling_size_MHz": 24.1, "highest_NQR_line_MHz": 12.4}}}, "ground_state": {"method": "r²SCAN", "program": "dft", "energy_above_hull_meV_per_atom": 94, "magnetic_order": "none"}, "notes_on_the_results": {"notes": ["In 10²¹ V/m², Vzz comes out as +2.0 (asymmetry 0.78) at Pd. That isn't given as a value, since it's what is left of large parts that cancel, on which our codes have disagreed.", "By Löwdin's projections, S's p orbital along the axis of Vzz holds 1.10 electrons, and the two across it 1.55 each on average. These counts move charge from anions to cations, so they compare only between sites with like neighbours, and to about 0.03 electron. In our tests such counts followed large changes of a gradient, but not always those of about 10%.", "At Se, a coarser mesh of k-points may change the gradient by up to a quarter, or by 0.04 × 10²¹ V/m² where it is small."]}, "run_times": {"this_property": ["r²SCAN single point with electric field gradients, 2 runs (5 atoms): 17 s (1,872 k-points) and 41 s (4,080 k-points) on 16 vCPUs (AMD EPYC).", "r²SCAN single point (5 atoms, 880 k-points): 13 s on 16 vCPUs (AMD EPYC).", "Together these used 19 vCPU-minutes."]}}